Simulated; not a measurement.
{"formula": "Sr2YSe3", "space_group": "P-3m1", "property": "optical response and colour of a metal", "method": {"name": "r²SCAN+rVV10", "program": "dft", "known_error": "In our tests on 21 metals, its reflectance near 633 nm missed the measured one by 4 percentage points in the median, but by 19 to 28 in copper, TiN and AuAl₂, and in an earlier test by 38 in VN."}, "notes": ["The spectrum is that of independent particles, without local fields or spin–orbit coupling. The free electrons' damping isn't calculated, but taken as 0.1 eV. The transitions between bands are smeared by 0.1 eV, and their lifetimes, which would smooth peaks and dips, are left out.", "A reflectance is a flat surface's at normal incidence, and the colour is that of its mirror reflection in daylight. They and ε are means over polarisations. The film is free-standing and has that mean ε, and the sunlight is AM1.5G. The sphere is far smaller than the wavelength, and a value for a range is a mean over photon energy. The dip is the lowest clear local minimum from 390 to 750 nm, and its place is only rough.", "The lowest plasmon is taken as the first energy at which ε₁ rises through zero with an ε₂ under 2, or under 5 if that zero is sharp. The strongest peak of energy loss can lie far higher."], "values": {"unscreened_plasma_energy_of_free_electrons_eV": 3.1, "least_unscreened_plasma_energy_over_polarisations_eV": 1.5, "polarisation_of_plasmon_and_onset": "across c", "lowest_plasmon_eV": 1.67, "interband_onset_eV": 0.82, "width_of_clear_window_above_plasmon_eV": 1.69, "reflectance_percent": {"450 nm": 12, "550 nm": 6, "633 nm": 6, "650 nm": 9}, "permittivity_at_633_nm": {"ε1": 1.1, "ε2": 0.88}, "dip_in_reflectance": {"wavelength_nm": 590, "reflectance_percent": 4}, "interband_ε2": {"0.5 eV": 0.01, "0.75 eV": 0.49, "1 eV": 18, "1.25 eV": 5.5, "1.5 eV": 2.4, "2 eV": 0.68, "3 eV": 0.43, "5 eV": 5.6}, "colour_CIELAB": {"L*": 30, "a*": 4, "b*": -19, "C*": 19}, "sunlight_absorbed_by_an_opaque_piece_percent": 65, "daylight_through_a_10_nm_film_percent": 93, "width_of_hyperbolic_range_eV": 0.5, "absorption_of_a_small_sphere_in_water_um2_per_um3": {"400 to 700 nm": 4.7, "700 to 1350 nm": 27}, "mean_interband_ε2_from_800_to_2500_nm": 5.8}, "structure": {"cell": {"a": 4.247, "c": 10.604}, "sites": [["Sr", "2d", "1/3", "2/3", 0.3273], ["Y", "1a", 0, 0, 0], ["Se", "1b", 0, 0, 0.5], ["Se", "2d", "1/3", "2/3", 0.8493]], "relaxed_in": "r²SCAN+rVV10", "starting_structure": "a calculated one from the Open Quantum Materials Database"}, "ground_state": {"method": "r²SCAN+rVV10", "program": "dft", "energy_above_hull_meV_per_atom": 24, "magnetic_order": "none"}, "notes_on_the_results": {"notes": ["The free electrons' plasma energy is 3.10 eV (3.6 across c and 1.5 along c). The plasmon is given for light polarised across c, where the crystal conducts best. With the transitions between bands, the lowest plasmon lies at 1.67 eV, where that polarisation's ε₁ rises through zero and ε₂, with the free electrons' part, is 0.98. By axis, the lowest plasmons are: 1.67 eV across c and 1.93 eV (a zero at 0.36 eV is too damped) along c.", "Up to 8 eV, the mean ε₂ of the transitions between bands has local peaks of 18 at 1.0 eV and 7.6 at 6.4 eV. For light polarised across c, the ε₂ of the transitions between bands first reaches 1 at 0.82 eV. It stays under 1 from the plasmon up to 3.36 eV, which is a clear window of 1.69 eV.", "At 633 nm, by axis, ε is 1.6 + 0.65i across c and 0.23 + 1.4i along c. Depending on the polarisation, it reflects 3% across c and 14% along c, a contrast of 11 points.", "Between 0.5 and 5 eV, a small sphere of it in water absorbs with its most prominent peak at 1.35 eV, where its cross-section for each volume is 52 μm² per μm³ and ε is −3.0 + 1.9i for the polarisation that absorbs most. The sphere's plasmon needs ε₁ near −3.5 and a small ε₂.", "From 0.41 eV to 0.91 eV the crystal is hyperbolic: ε₁ is negative for one polarisation and positive for another, and in both larger in size than ε₂. The loss matters least at 0.68 eV, where ε is −21 + 4.2i across c and 18 + 0.75i along c. Its lower end is set by the positive ε₁, and just beyond it ε is 3.0 + 3.3i along c. Its upper end is set by the positive ε₁, and just beyond it ε is 33 + 36i along c."]}, "run_times": {"this_property": ["r²SCAN+rVV10 single point with independent-particle optics (6 atoms, 400 k-points, 101 bands, k·p interpolation between the k-points): 49 s on 4 vCPUs (AMD EPYC)."]}}